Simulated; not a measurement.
{"formula": "SrCaLa2Se4", "space_group": "P2/m", "property": "relaxed structure and formation energy", "method": {"name": "r²SCAN+rVV10", "program": "dft"}, "notes": ["A learned potential took the relaxation's first steps, and DFT finished it. No distortion of lower symmetry was looked for, except any that an order of spins or orbitals brings, so the crystal may be unstable against one.", "The hull is built from a list of measured and predicted phases of these elements, in the same method. Most of those were relaxed by a learned potential and then loosely by DFT, which in a few left the potential's cell as it was.", "The states at the Fermi level are averaged over about 0.1 eV.", "A label such as La1 counts that element's sites, in the structure's order.", "Our list of phases has no other structure of this formula, so none was compared."], "structure": {"cell": {"a": 7.397, "b": 4.266, "c": 7.501, "beta": 109.13}, "sites": [["Sr", "1a", 0, 0, 0], ["Ca", "1e", 0.5, 0.5, 0], ["La", "1f", 0, 0.5, 0.5], ["La", "1g", 0.5, 0, 0.5], ["Se", "2m", 0.2585, 0, 0.7572], ["Se", "2n", 0.2553, 0.5, 0.2475]], "relaxed_in": "r²SCAN+rVV10", "before_relaxation": {"source": "a calculated one from the Alexandria database", "space_group": "P2/m", "cell": {"a": 7.443, "b": 4.295, "c": 7.558, "beta": 109.13}, "sites": [["Sr", "1a", 0, 0, 0], ["Ca", "1e", 0.5, 0.5, 0], ["La", "1f", 0, 0.5, 0.5], ["La", "1g", 0.5, 0, 0.5], ["Se", "2m", 0.2578, 0, 0.7553], ["Se", "2n", 0.2557, 0.5, 0.2493]]}}, "values": {"formation_energy_eV_per_atom": -2.262, "energy_above_hull_meV_per_atom": 56, "cohesive_energy_eV_per_atom": 5.19, "band_gap_eV": 0.0, "states_at_fermi_level_per_eV_per_atom": 0.43, "unenhanced_sommerfeld_coefficient_mJ_per_K2_per_mol_of_atoms": 1.02, "density_g_per_cm3": 5.36, "volume_Å3_per_atom": 27.96, "magnetic_order": "none", "dimensions_of_bonding": 3, "is_polar": false, "nearest_neighbours_Å": {"Ca–Se": 2.99, "La–Se": 3.03, "Sr–Se": 3.04}, "neighbours": {"Sr": "6 Se at 3.04 Å [SrSe₆ octahedron]", "Ca": "6 Se at 2.99 Å [CaSe₆ octahedron]", "La1": "6 Se at 3.08 Å [LaSe₆ octahedron]", "La2": "6 Se at 3.03 Å [LaSe₆ octahedron]", "Se1": "2 Ca at 2.99 Å, 3 La (1 at 3.03 and 2 at 3.08 Å) and 1 Sr at 3.04 Å", "Se2": "1 Ca at 2.99 Å, 3 La (2 at 3.03 and 1 at 3.08 Å) and 2 Sr at 3.04 Å"}, "lowest_mixture_of_other_formulas": [{"formula": "LaSe", "space_group": "Fm-3m", "share_of_atoms": 0.5, "formation_energy_eV_per_atom": -2.274, "structure_is_from": "the Materials Project"}, {"formula": "CaSe", "space_group": "Fm-3m", "share_of_atoms": 0.25, "formation_energy_eV_per_atom": -2.337, "structure_is_from": "the Materials Project"}, {"formula": "SrSe", "space_group": "Fm-3m", "share_of_atoms": 0.25, "formation_energy_eV_per_atom": -2.388, "structure_is_from": "the Materials Project"}], "energy_above_that_mixture_meV_per_atom": 56}, "notes_on_the_results": {"notes": ["Through its 6 Se, Sr shares edges with 2 Sr, 4 Ca and 6 La, and corners with 6 La. Through its 6 Se, Ca shares edges with 4 Sr, 2 Ca and 6 La, and corners with 6 La. Through its 6 Se, La1 shares edges with 4 Sr, 2 Ca and 6 La, and corners with 6 Ca. Through its 6 Se, La2 shares edges with 2 Sr, 4 Ca and 6 La, and corners with 6 Sr.", "The formation energy is relative to fcc Sr (ferromagnetic in r²SCAN+rVV10, unlike the real metal; the moments lower that metal by about 8 meV per Sr atom), fcc Ca, double hcp La and trigonal Se.", "No lower state came from starting with parallel or opposed spins."], "on_the_method": {"known_error": "On compounds with a large volume per atom in our tests, it missed measured formation enthalpies by 0.06 eV per atom and volumes by 1.7% on average. Its competing phases and elements may have used any of our builds. Put on one zero, their energies agreed within 0.13 meV per atom in nine of ten, but about one magnetic run in fifty ended in another state."}}, "run_times": {"relaxation_and_ground_state": ["The learned potential PET-MAD, first guess at the structure, which DFT may not use (8 atoms): 8 s on 4 vCPUs (Intel Xeon).", "r²SCAN+rVV10 single point, 2 runs (8 atoms): 17 s (128 k-points, light settings) and 31 s (48 k-points, spin-polarised) on 4 vCPUs (AMD EPYC).", "r²SCAN+rVV10 single point, 9 runs: from 8 s (8 atoms, 128 k-points, spin-polarised, light settings) to 15 s (16 atoms, 64 k-points, spin-polarised, light settings) on 16 vCPUs (AMD EPYC), summing to 1.7 min.", "r²SCAN+rVV10 relaxation, 2 runs (8 atoms, 4 steps): 13 s (168 k-points) and 20 s (384 k-points) on 16 vCPUs (AMD EPYC).", "r²SCAN+rVV10 single point with band energies (8 atoms, 224 k-points, bands at 311 k-points): 14 s on 16 vCPUs (AMD EPYC).", "Together these used 44 vCPU-minutes."]}}